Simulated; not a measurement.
{"series": "exchange with a surface group, as the crystal changes (reaction: AsH₃(g) + Cl* → AsH₂* + HCl(g); face: (110); cover of the other sites: none; other atom's group: H)", "what_changes": "the crystal", "about": "These values are gathered from the members' own records, and the series may have further members that aren't given here. A pair of members is compared in the methods that have both. The methods disagree on it if two put it in opposite orders, each by more than any stated margin, and it's otherwise too close to tell if one is within that margin. Signs are counted likewise. A percentage is null where the mean size is within the margin. Agreement between methods doesn't show that they're right.", "quantities": [{"quantity": "the barrier from the lowest earlier minimum on the surface to the saddle, in eV", "methods_and_checks": ["Plane-wave PAW DFT on slabs in VASP 6.6.1, with no zero-point terms. A learned potential proposed the structures, r²SCAN+rVV10 converged them, and any other method is a single point on those. This sort of step hasn't been checked against measurements. Where 17 of our saddles' energies from the gas were set against experiments, mostly for small molecules on silicon and metals, r²SCAN+rVV10 was off by 0.38 eV on average (70% of their mean size), and too low in 16. On the same structures the error was 0.30 eV (55%) in rev-vdW-DF2, 0.28 eV (51%) in RPBE. These checks, and any counts of repeated searches, are from calculations in our DFT code, another code. On our DFT code's structures for 81 cases, VASP's barriers and energies differed from that code's by a mean 0.016 eV in r²SCAN+rVV10 (1.4% of their mean size), by 0.009 eV or less in HSE06-D3(BJ) and RPBE (under 1%), and by 0.031 eV in rev-vdW-DF2 (3%). In the 38 quickest of 64 cases that were repeated whole, r²SCAN+rVV10's values differed by a median 0.013 eV (1%). But three of those searches ended with another path or site, and had values up to fourfold, or 1.5 eV, apart. RPBE has no dispersion term, so can put a state that dispersion binds, as it does a large adsorbed molecule, far too high. The methods' agreement is therefore also counted without it."], "members": [{"member": "AlAs, at a surface Al atom", "note": "Its own record lists a doubt. It counts from the gas bound at another site. Its saddle is very loose, or another motion's.", "r²SCAN+rVV10": 1.88, "HSE06-D3(BJ)": 1.89, "rev-vdW-DF2": 1.73, "RPBE": 1.68}, {"member": "GaP, at a surface Ga atom", "note": "Its own record lists a doubt. It counts from the gas bound at another site.", "r²SCAN+rVV10": 1.38, "HSE06-D3(BJ)": 1.42, "rev-vdW-DF2": 1.23, "RPBE": 1.12}], "agreement": {"margin": 0.03, "all methods but RPBE": {"on_each_member's_sign": {"agree": 2, "disagree": 0}, "on_each_pair's_order": {"agree": 1, "disagree": 0}}, "all methods": {"on_each_member's_sign": {"agree": 2, "disagree": 0}, "on_each_pair's_order": {"agree": 1, "disagree": 0}}, "HSE06-D3(BJ) against r²SCAN+rVV10": {"on_each_member's_sign": {"agree": 2, "disagree": 0}, "on_each_pair's_order": {"agree": 1, "disagree": 0}, "mean_difference": 0.025, "mean_absolute_difference_as_percent_of_the_mean_size": 1.5, "mean_absolute_difference_in_changes_between_members_as_percent_of_their_mean_size": 6.0}, "rev-vdW-DF2 against r²SCAN+rVV10": {"on_each_member's_sign": {"agree": 2, "disagree": 0}, "on_each_pair's_order": {"agree": 1, "disagree": 0}, "mean_difference": -0.15, "mean_absolute_difference_as_percent_of_the_mean_size": 9.2, "mean_absolute_difference_in_changes_between_members_as_percent_of_their_mean_size": 0.0}, "RPBE against r²SCAN+rVV10": {"on_each_member's_sign": {"agree": 2, "disagree": 0}, "on_each_pair's_order": {"agree": 1, "disagree": 0}, "mean_difference": -0.23, "mean_absolute_difference_as_percent_of_the_mean_size": 14.1, "mean_absolute_difference_in_changes_between_members_as_percent_of_their_mean_size": 12.0}}}, {"quantity": "the largest rise on the whole way from the reactants to the products, any desorption included, in eV", "methods_and_checks": ["Plane-wave PAW DFT on slabs in VASP 6.6.1, with no zero-point terms. A learned potential proposed the structures, r²SCAN+rVV10 converged them, and any other method is a single point on those. This sort of step hasn't been checked against measurements. Where 17 of our saddles' energies from the gas were set against experiments, mostly for small molecules on silicon and metals, r²SCAN+rVV10 was off by 0.38 eV on average (70% of their mean size), and too low in 16. On the same structures the error was 0.30 eV (55%) in rev-vdW-DF2, 0.28 eV (51%) in RPBE. These checks, and any counts of repeated searches, are from calculations in our DFT code, another code. On our DFT code's structures for 81 cases, VASP's barriers and energies differed from that code's by a mean 0.016 eV in r²SCAN+rVV10 (1.4% of their mean size), by 0.009 eV or less in HSE06-D3(BJ) and RPBE (under 1%), and by 0.031 eV in rev-vdW-DF2 (3%). In the 38 quickest of 64 cases that were repeated whole, r²SCAN+rVV10's values differed by a median 0.013 eV (1%). But three of those searches ended with another path or site, and had values up to fourfold, or 1.5 eV, apart. RPBE has no dispersion term, so can put a state that dispersion binds, as it does a large adsorbed molecule, far too high. The methods' agreement is therefore also counted without it."], "members": [{"member": "AlAs, at a surface Al atom", "note": "Its own record lists a doubt. It counts from the gas bound at another site.", "r²SCAN+rVV10": 2.37, "HSE06-D3(BJ)": 2.4, "rev-vdW-DF2": 2.14, "RPBE": 1.7}, {"member": "GaP, at a surface Ga atom", "note": "Its own record lists a doubt. It counts from the gas bound at another site.", "r²SCAN+rVV10": 1.8, "HSE06-D3(BJ)": 1.88, "rev-vdW-DF2": 1.6, "RPBE": 1.13}], "agreement": {"margin": 0.03, "all methods but RPBE": {"on_each_member's_sign": {"agree": 2, "disagree": 0}, "on_each_pair's_order": {"agree": 1, "disagree": 0}}, "all methods": {"on_each_member's_sign": {"agree": 2, "disagree": 0}, "on_each_pair's_order": {"agree": 1, "disagree": 0}}, "HSE06-D3(BJ) against r²SCAN+rVV10": {"on_each_member's_sign": {"agree": 2, "disagree": 0}, "on_each_pair's_order": {"agree": 1, "disagree": 0}, "mean_difference": 0.055, "mean_absolute_difference_as_percent_of_the_mean_size": 2.6, "mean_absolute_difference_in_changes_between_members_as_percent_of_their_mean_size": 8.8}, "rev-vdW-DF2 against r²SCAN+rVV10": {"on_each_member's_sign": {"agree": 2, "disagree": 0}, "on_each_pair's_order": {"agree": 1, "disagree": 0}, "mean_difference": -0.215, "mean_absolute_difference_as_percent_of_the_mean_size": 10.3, "mean_absolute_difference_in_changes_between_members_as_percent_of_their_mean_size": 5.3}, "RPBE against r²SCAN+rVV10": {"on_each_member's_sign": {"agree": 2, "disagree": 0}, "on_each_pair's_order": {"agree": 1, "disagree": 0}, "mean_difference": -0.67, "mean_absolute_difference_as_percent_of_the_mean_size": 32.1, "mean_absolute_difference_in_changes_between_members_as_percent_of_their_mean_size": 0.0}}}, {"quantity": "the saddle's energy from the gas, in eV", "methods_and_checks": ["Plane-wave PAW DFT on slabs in VASP 6.6.1, with no zero-point terms. A learned potential proposed the structures, r²SCAN+rVV10 converged them, and any other method is a single point on those. This sort of step hasn't been checked against measurements. Where 17 of our saddles' energies from the gas were set against experiments, mostly for small molecules on silicon and metals, r²SCAN+rVV10 was off by 0.38 eV on average (70% of their mean size), and too low in 16. On the same structures the error was 0.30 eV (55%) in rev-vdW-DF2, 0.28 eV (51%) in RPBE. These checks, and any counts of repeated searches, are from calculations in our DFT code, another code. On our DFT code's structures for 81 cases, VASP's barriers and energies differed from that code's by a mean 0.016 eV in r²SCAN+rVV10 (1.4% of their mean size), by 0.009 eV or less in HSE06-D3(BJ) and RPBE (under 1%), and by 0.031 eV in rev-vdW-DF2 (3%). In the 38 quickest of 64 cases that were repeated whole, r²SCAN+rVV10's values differed by a median 0.013 eV (1%). But three of those searches ended with another path or site, and had values up to fourfold, or 1.5 eV, apart. RPBE has no dispersion term, so can put a state that dispersion binds, as it does a large adsorbed molecule, far too high. The methods' agreement is therefore also counted without it."], "members": [{"member": "AlAs, at a surface Al atom", "note": "Its own record lists a doubt. Its saddle is very loose, or another motion's.", "r²SCAN+rVV10": 0.84, "HSE06-D3(BJ)": 0.65, "rev-vdW-DF2": 0.84, "RPBE": 1.3}, {"member": "GaP, at a surface Ga atom", "note": "Its own record lists a doubt.", "r²SCAN+rVV10": 0.41, "HSE06-D3(BJ)": 0.26, "rev-vdW-DF2": 0.42, "RPBE": 0.87}], "agreement": {"margin": 0.03, "all methods but RPBE": {"on_each_member's_sign": {"agree": 2, "disagree": 0}, "on_each_pair's_order": {"agree": 1, "disagree": 0}}, "all methods": {"on_each_member's_sign": {"agree": 2, "disagree": 0}, "on_each_pair's_order": {"agree": 1, "disagree": 0}}, "HSE06-D3(BJ) against r²SCAN+rVV10": {"on_each_member's_sign": {"agree": 2, "disagree": 0}, "on_each_pair's_order": {"agree": 1, "disagree": 0}, "mean_difference": -0.17, "mean_absolute_difference_as_percent_of_the_mean_size": 27.2, "mean_absolute_difference_in_changes_between_members_as_percent_of_their_mean_size": 9.3}, "rev-vdW-DF2 against r²SCAN+rVV10": {"on_each_member's_sign": {"agree": 2, "disagree": 0}, "on_each_pair's_order": {"agree": 1, "disagree": 0}, "mean_difference": 0.005, "mean_absolute_difference_as_percent_of_the_mean_size": 0.8, "mean_absolute_difference_in_changes_between_members_as_percent_of_their_mean_size": 2.3}, "RPBE against r²SCAN+rVV10": {"on_each_member's_sign": {"agree": 2, "disagree": 0}, "on_each_pair's_order": {"agree": 1, "disagree": 0}, "mean_difference": 0.46, "mean_absolute_difference_as_percent_of_the_mean_size": 73.6, "mean_absolute_difference_in_changes_between_members_as_percent_of_their_mean_size": 0.0}}}, {"quantity": "the adsorption energy, in eV", "methods_and_checks": ["Plane-wave PAW DFT on slabs in VASP 6.6.1, with no zero-point terms. A learned potential proposed the structures, r²SCAN+rVV10 converged them, and any other method is a single point on those. This sort of step hasn't been checked against measurements. Where 17 of our saddles' energies from the gas were set against experiments, mostly for small molecules on silicon and metals, r²SCAN+rVV10 was off by 0.38 eV on average (70% of their mean size), and too low in 16. On the same structures the error was 0.30 eV (55%) in rev-vdW-DF2, 0.28 eV (51%) in RPBE. These checks, and any counts of repeated searches, are from calculations in our DFT code, another code. On our DFT code's structures for 81 cases, VASP's barriers and energies differed from that code's by a mean 0.016 eV in r²SCAN+rVV10 (1.4% of their mean size), by 0.009 eV or less in HSE06-D3(BJ) and RPBE (under 1%), and by 0.031 eV in rev-vdW-DF2 (3%). In the 38 quickest of 64 cases that were repeated whole, r²SCAN+rVV10's values differed by a median 0.013 eV (1%). But three of those searches ended with another path or site, and had values up to fourfold, or 1.5 eV, apart. RPBE has no dispersion term, so can put a state that dispersion binds, as it does a large adsorbed molecule, far too high. The methods' agreement is therefore also counted without it."], "members": [{"member": "AlAs, at a surface Al atom", "note": "Its own record lists a doubt.", "r²SCAN+rVV10": -1.05, "HSE06-D3(BJ)": -1.24, "rev-vdW-DF2": -0.88, "RPBE": -0.38}, {"member": "GaP, at a surface Ga atom", "note": "Its own record lists a doubt.", "r²SCAN+rVV10": -0.97, "HSE06-D3(BJ)": -1.16, "rev-vdW-DF2": -0.81, "RPBE": -0.25}], "agreement": {"margin": 0.03, "all methods but RPBE": {"on_each_member's_sign": {"agree": 2, "disagree": 0}, "on_each_pair's_order": {"agree": 1, "disagree": 0}}, "all methods": {"on_each_member's_sign": {"agree": 2, "disagree": 0}, "on_each_pair's_order": {"agree": 1, "disagree": 0}}, "HSE06-D3(BJ) against r²SCAN+rVV10": {"on_each_member's_sign": {"agree": 2, "disagree": 0}, "on_each_pair's_order": {"agree": 1, "disagree": 0}, "mean_difference": -0.19, "mean_absolute_difference_as_percent_of_the_mean_size": 18.8, "mean_absolute_difference_in_changes_between_members_as_percent_of_their_mean_size": 0.0}, "rev-vdW-DF2 against r²SCAN+rVV10": {"on_each_member's_sign": {"agree": 2, "disagree": 0}, "on_each_pair's_order": {"agree": 1, "disagree": 0}, "mean_difference": 0.165, "mean_absolute_difference_as_percent_of_the_mean_size": 16.3, "mean_absolute_difference_in_changes_between_members_as_percent_of_their_mean_size": 12.5}, "RPBE against r²SCAN+rVV10": {"on_each_member's_sign": {"agree": 2, "disagree": 0}, "on_each_pair's_order": {"agree": 1, "disagree": 0}, "mean_difference": 0.695, "mean_absolute_difference_as_percent_of_the_mean_size": 68.8, "mean_absolute_difference_in_changes_between_members_as_percent_of_their_mean_size": 62.5}}}, {"quantity": "the reaction energy, in eV", "methods_and_checks": ["Plane-wave PAW DFT on slabs in VASP 6.6.1, with no zero-point terms. A learned potential proposed the structures, r²SCAN+rVV10 converged them, and any other method is a single point on those. This sort of step hasn't been checked against measurements. Where 17 of our saddles' energies from the gas were set against experiments, mostly for small molecules on silicon and metals, r²SCAN+rVV10 was off by 0.38 eV on average (70% of their mean size), and too low in 16. On the same structures the error was 0.30 eV (55%) in rev-vdW-DF2, 0.28 eV (51%) in RPBE. These checks, and any counts of repeated searches, are from calculations in our DFT code, another code. On our DFT code's structures for 81 cases, VASP's barriers and energies differed from that code's by a mean 0.016 eV in r²SCAN+rVV10 (1.4% of their mean size), by 0.009 eV or less in HSE06-D3(BJ) and RPBE (under 1%), and by 0.031 eV in rev-vdW-DF2 (3%). In the 38 quickest of 64 cases that were repeated whole, r²SCAN+rVV10's values differed by a median 0.013 eV (1%). But three of those searches ended with another path or site, and had values up to fourfold, or 1.5 eV, apart. RPBE has no dispersion term, so can put a state that dispersion binds, as it does a large adsorbed molecule, far too high. The methods' agreement is therefore also counted without it."], "members": [{"member": "AlAs, at a surface Al atom", "note": "Its own record lists a doubt.", "r²SCAN+rVV10": 0.99, "HSE06-D3(BJ)": 0.83, "rev-vdW-DF2": 0.94, "RPBE": 0.98}, {"member": "GaP, at a surface Ga atom", "note": "Its own record lists a doubt.", "r²SCAN+rVV10": 0.51, "HSE06-D3(BJ)": 0.38, "rev-vdW-DF2": 0.48, "RPBE": 0.54}], "agreement": {"margin": 0.03, "all methods but RPBE": {"on_each_member's_sign": {"agree": 2, "disagree": 0}, "on_each_pair's_order": {"agree": 1, "disagree": 0}}, "all methods": {"on_each_member's_sign": {"agree": 2, "disagree": 0}, "on_each_pair's_order": {"agree": 1, "disagree": 0}}, "HSE06-D3(BJ) against r²SCAN+rVV10": {"on_each_member's_sign": {"agree": 2, "disagree": 0}, "on_each_pair's_order": {"agree": 1, "disagree": 0}, "mean_difference": -0.145, "mean_absolute_difference_as_percent_of_the_mean_size": 19.3, "mean_absolute_difference_in_changes_between_members_as_percent_of_their_mean_size": 6.3}, "rev-vdW-DF2 against r²SCAN+rVV10": {"on_each_member's_sign": {"agree": 2, "disagree": 0}, "on_each_pair's_order": {"agree": 1, "disagree": 0}, "mean_difference": -0.04, "mean_absolute_difference_as_percent_of_the_mean_size": 5.3, "mean_absolute_difference_in_changes_between_members_as_percent_of_their_mean_size": 4.2}, "RPBE against r²SCAN+rVV10": {"on_each_member's_sign": {"agree": 2, "disagree": 0}, "on_each_pair's_order": {"agree": 1, "disagree": 0}, "mean_difference": 0.01, "mean_absolute_difference_as_percent_of_the_mean_size": 2.7, "mean_absolute_difference_in_changes_between_members_as_percent_of_their_mean_size": 8.3}}}]}